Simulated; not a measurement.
{"formula": "BaMg5", "space_group": "F-43m", "property": "Bader charges", "method": {"name": "r²SCAN, with Bader's analysis of the density", "program": "our DFT code", "known_error": "In our tests on over 100 crystals, our DFT code's and VASP's mean charges of an element differed by 0.01 e in the median, and by about 0.3 e at most, in perchlorates, where our DFT code's match a calculation with all the electrons."}, "notes": ["Sites are numbered by element in the order of the structure's list, and are given only where an element's atoms differ by 0.05 e or more.", "A Bader charge is not an oxidation state: in a salt it's usually smaller, and in an alloy it also counts how the atoms share the space.", "Our own script averages the atoms' charges, and gives any maximum of the density on a bond between two like atoms of a non-metal or metalloid to those atoms.", "Electrons between the atoms, as in an electride, count as an atom's unless the density has a maximum there."], "values": {"mean_charges_e": {"Ba": 0.9, "Mg": -0.18}, "charges_of_unlike_sites_e": {"Mg1": 0.33, "Mg2": -0.31}, "mean_basin_volumes_Å3": {"Ba": 31.7, "Mg": 28.0}}, "structure": {"cell": {"a": 8.824}, "sites": [["Ba", "4a", 0, 0, 0], ["Mg", "4c", 0.25, 0.25, 0.25], ["Mg", "16e", 0.6243, 0.6243, 0.6243]], "relaxed_in": "r²SCAN", "starting_structure": "a calculated one from the Alexandria database"}, "ground_state": {"method": "r²SCAN", "program": "our DFT code", "energy_above_hull_meV_per_atom": 88, "magnetic_order": "none"}, "notes_on_the_results": {"notes": ["The remaining notes are on the crystal's structure and ground state.", "Another structure of this formula, one built by analogy with a form of SrMg₅, in space group P6/mmm, lies 80 meV per atom below the crystal."]}, "run_times": {"this_property": ["Our DFT code, r²SCAN single point with Bader charges (6 atoms, 8×8×8 k-mesh): 22 s on 4 vCPUs (Intel Xeon)."]}}